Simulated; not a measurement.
{"formula": "C2H8CaO6P2", "space_group": "C2/c", "property": "lattice thermal conductivity", "of": {"temperature_K": 300}, "method": {"name": "the phonons' Boltzmann equation with three-phonon, four-phonon and isotope scattering, and wave-like tunnelling between branches, on forces from r²SCAN+rVV10", "program": "The DFT code, phono3py 4.13 and FourPhonon 1.3, with our own scripts for the force constants", "known_error": "In our tests near 300 K, some in PBEsol, crystals that were too anharmonic for this method or had imaginary modes came out at 0.3 to 4 times the measured value."}, "notes": ["The crystal is taken as perfectly ordered, and any mixing of its elements on one kind of site, as in a solid solution, would usually lower the conductivity, and greatly if their masses differ widely.", "An element's sites are numbered in the order in which the structure lists them.", "Wavevectors q are in the reciprocal axes of the conventional cell.", "The remaining notes are on the crystal's structure and ground state.", "The gap in r²SCAN+rVV10 is typically 20 to 30% too narrow, by our tests."], "caution": "Some of these results are doubtful; see the notes after them.", "structure": {"cell": {"a": 19.898, "b": 5.556, "c": 7.246, "beta": 108.25}, "sites": [["Ca", "4e", 0, 0.127, 0.25], ["H", "8f", 0.1021, 0.2922, 0.6336], ["H", "8f", 0.1797, 0.3183, 0.2742], ["H", "8f", 0.1986, 0.0864, 0.1309], ["H", "8f", 0.2269, 0.3851, 0.1071], ["C", "8f", 0.1851, 0.2763, 0.1327], ["P", "8f", 0.103, 0.3263, 0.9459], ["O", "8f", 0.0448, 0.1809, 0.9861], ["O", "8f", 0.0875, 0.4057, 0.4186], ["O", "8f", 0.1172, 0.2087, 0.7627]], "relaxed_in": "r²SCAN+rVV10", "starting_structure": "a calculated one from the Materials Project"}, "values": {"conductivity_W_per_m_K": null}, "ground_state": {"method": "r²SCAN+rVV10", "program": "dft", "energy_above_hull_meV_per_atom": 22, "magnetic_order": "none"}, "notes_on_the_results": {"notes": ["The conductivity isn't settled, since the calculation gives its phonons a mean width of 30.2% of their frequencies, counting none as over 100%, which is too wide for the method, whose limit is 8%. That width may be the method's error, since the crystal has stiff bonds, with phonons up to 3145 cm⁻¹, and where such bonds swing, as in a molecular ion, this method can overstate four-phonon scattering. Without four-phonon scattering, whose calculated rates are unsure once they are so high, the mean width would be 4.3%. The fitted force constants give no imaginary phonon.", "Much of the heat would pass by tunnelling between modes, which this method overestimates in a crystal of weakly bound layers, chains or molecules. The solution itself came to 1.90 W/(m K), as a mean over directions. That and the figures below may be far off, and count as no values. In our tests, crystals that were too anharmonic mostly came out at 0.4 to 0.9 times their measured conductivities, but CuI at 4 times. The force constants were fitted to the forces in 70 randomly displaced supercells, with Born charges found by perturbation theory with r²SCAN.", "By direction, the solution came to 1.54 W/(m K) along a, 2.19 along b and 2.26 along c, and its principal values are 1.15, 2.19 and 2.36. The lowest lies 17° from the normal to b and c. The lowest isn't settled, since much of it is tunnelling between modes, which this method overestimates across weakly bound layers or chains.", "The heat capacity is 1.97 MJ/(m³ K). In displacements as large as classical thermal motion's, the cubic forces are 15% of the harmonic ones. The strongest bonds set that figure, which says little of a loosely held atom. Over all the modes, most of which carry little heat, the phonons' widths are on average 30.2% of their frequencies, and would be 4.3% without four-phonon scattering. Four-phonon collisions make 49% of the scattering of those that carry the heat.", "Half of the heat is carried by phonons below 47 cm⁻¹, and nine tenths below 202, in a spectrum that reaches 3145 and whose widest gap runs from 1460 to 2946. Half is carried by free paths of over 4.3 nm, in modes that hold 0.41% of the heat capacity. Half is carried by phonons that are faster than 2.4 km/s, and half by those that live longer than 1.7 ps. These medians follow whichever modes still carry the heat, so more scattering can raise them.", "By frequency, in steps of 100 cm⁻¹ from zero, the shares of the heat are 76, 14, 2, 1, 2 and 3%, with 2% above 600. By branch, counted from the lowest at each wavevector, the first 6 carry 14, 27, 31, 2, 1 and 1%, and the other 108 together 25%.", "These are the 8 modes with the largest shares of the heat on this mesh of 150 wavevectors, each with its number of equivalent wavevectors, its frequency, speed and lifetime, and their joint share: branch 3 at q = (1/3, 0, 0), ×2, 21 cm⁻¹, 3.3 km/s, 14 ps, 8.8%; branch 3 at q = (0, 0, 1/5), ×2, 49 cm⁻¹, 4.2 km/s, 3.9 ps, 7.2%; branch 2 at q = (0, 0, 1/5), ×2, 34 cm⁻¹, 3.5 km/s, 3.7 ps, 5.0%; branch 3 at q = (1/3, 0, −1/5), ×2, 47 cm⁻¹, 3.9 km/s, 2.8 ps, 4.7%; branch 2 at q = (1/3, 0, −1/5), ×2, 31 cm⁻¹, 3.5 km/s, 2.8 ps, 3.8%; branch 3 at q = (0, 1/5, 0), ×2, 50 cm⁻¹, 3.6 km/s, 1.7 ps, 3.3%; branch 2 at q = (1/3, 0, 0), ×2, 14 cm⁻¹, 2.3 km/s, 9.7 ps, 3.0%; branch 2 at q = (2/3, 0, −1/5), ×2, 33 cm⁻¹, 3.1 km/s, 2.8 ps, 2.2%. The modes nearest Γ also stand for the longer waves that the mesh misses, so their shares, and those of the lowest frequencies, depend on the mesh. The four-phonon rates are sampled at random, so the lifetime and share of a mode that is scattered mostly that way can be far off.", "It would be 22% higher without four-phonon scattering, the same with one isotope of each element, and the same by relaxation times. Tunnelling between modes gives 88% of it, or 1.7 W/(m K), which is left out of the shares of the heat above. In grains of 100 nm, whose walls scatter every phonon, it is 1.88 W/(m K), or 99% as much. That includes 1.7 W/(m K) of tunnelling, which was calculated again with the walls' scattering added to the modes' widths. Of the heat in those grains, tunnelling aside, half is carried below 48 cm⁻¹ and nine tenths below 208, and the lowest three branches carry 70%. Tunnelling isn't calculated again for the mean values without four-phonon scattering and with one isotope of each element, but is held at 1.7 W/(m K).", "By the fitted force constants, the lowest optical mode at Γ is 46 cm⁻¹, with 71% of its kinetic energy on O (52% on O3 and 11% on O1), 13% on Ca and 12% on P; and the lowest mode of the waves that double the cell, at the zone-boundary point q = (1, 0, 0), is 27 cm⁻¹, moving the atoms mostly along b, with 43% of its kinetic energy on O (15% on O1 and 14% on O2), 27% on P and 18% on Ca. Under 40 cm⁻¹ the fit can be off by tens of cm⁻¹, and can hide a weak instability. A mode can be low because its atoms are heavy, so these shares needn't show which atom is held most loosely.", "At 300 K its phonons are strongly damped. Heat then also shifts their frequencies, which is left out, and can change the value by a third or more. The widths and the four-phonon share may be too high, and the conductivity too low, since the crystal has stiff bonds, with phonons up to 3145 cm⁻¹, and where such bonds swing, as in a molecular ion, this method can overstate four-phonon scattering. Hydrogen's zero-point motion is large, and its effect on the force constants is left out. In our test, r²SCAN gave LiH 1.5 times its measured conductivity, and NaH 3 times a pressed pellet's.", "In its harmonic spectrum, by frozen waves, a mode at Γ or on the zone's boundary is too soft, beside the calculation's noise, to be sure of its frequency or that it's real."]}, "run_times": {"this_property": ["Drawing of randomly displaced supercells: 7 s on 4 vCPUs (AMD EPYC).", "r²SCAN+rVV10 single point, 74 runs: from 7 s (152 atoms, 2 k-points) to 28 s (190 atoms, 4 k-points) on 16 vCPUs (AMD EPYC), summing to 18 min.", "r²SCAN DFPT permittivity and Born charges with their ground state (38 atoms, 24 k-points, further k-points of its own for the field's response): 19 s on 16 vCPUs (AMD EPYC).", "phono3py and FourPhonon, phonon Boltzmann transport with three-phonon scattering and randomly sampled four-phonon processes, after a fit of force constants to given forces (38 atoms, 150 three-phonon q-points): 17 min on 16 vCPUs (AMD EPYC).", "Together these used 9.4 vCPU-hours."]}}